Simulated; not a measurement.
{"material": "amorphous Be₀.₉P₀.₁O₁.₁₅ on 4H-SiC", "family": "amorphous insulators on GaN and silicon carbide", "design": {"channel": "4H-SiC", "host": "Be", "guest": "P", "share": 0.1, "nitrogen": 0}, "what": "one periodic stack of amorphous Be₀.₉P₀.₁O₁.₁₅ and 4H-SiC(0001), with two interfaces", "formula": "Be56C120H24O83P6Si120", "method": "Quenched from the melt with the learned potential PET-MAD, and partly relaxed in r²SCAN with the channel's inner planes held. The barriers use this stack's line-up, HSE06 edges for the channel, and dielectric-dependent PBE0 edges for the vibrating glass. The channel is two mirrored halves, whose backs are capped with hydrogen and face each other across a gap.", "check_against_measurements": {"summary": "Barriers for holes were compared with 18 photoemission values from three groups, mostly of simple oxides on GaN. A change of insulator within one group's values was 0.63 eV off, against 1.03 eV for predicting no change, but among the metal oxides alone it was hardly better than predicting no change. Barriers for electrons failed the same check (1.6 eV off, no better than no change), and oxynitrides, the interface's own dipole and the other properties are unchecked.", "properties": {"barrier for holes": {"bar": "missed, with an error in a change of 0.63 eV, where 0.5 was allowed and predicting no change gives 1.03", "least_change_taken_as_resolved": "0.65 eV"}}, "failed": {"barrier for electrons": "an error in a change of 1.63 eV, against a bar of 0.50 and 1.60 for predicting no change"}}, "known_limit": "Against 12 measured cases on GaN and SiC, ten of this method's conduction edges were within about 0.8 eV, as often high as low. MgO's was about 3 eV too low, and that of an oxide of Al and Ti 1.5 eV too high. So a change in the barrier for electrons between insulators was no better than predicting none.", "caveats": ["By our own rule, a cell is partly crystallised if its cations' strongest Bragg peak is over half a perfect crystal's. Glassy ones have 0.15 to 0.4 of it, and some lie between.", "The hybrid's gaps of these glasses can miss those of real films by about 2 eV either way. Silica's is 9.9 eV against a measured 8.9 (Afanas'ev and Stesmans, 2000), and MgO's barriers on GaN are 2.3 eV for holes and 0.1 for electrons, against a measured 1.2 and 2.8 (Supardan and colleagues, 2019)."], "quench_ps": 14.7, "partly_crystallised": false, "strongest_bragg_peak_of_the_cations": 0.202, "barriers_ev": {"electrons": 2.367, "holes": 3.137}, "r2scan_gap_at_one_k_point_ev": 2.907, "largest_force_left_ev_angstrom": 0.103, "structure_from_learned_potential": {"lattice_angstrom": [[9.228, 5.328, 0.0], [-9.228, 5.328, 0.0], [0.0, 0.0, 43.983]], "sites_fractional": [["Si", 0.0048, 0.5081, 0.6255], ["Si", 0.1696, 0.8367, 0.6221], ["Si", 0.9935, 0.0028, 0.6235], ["Si", 0.1671, 0.334, 0.6217], ["Si", 0.3372, 0.665, 0.6235], ["Si", 0.3239, 0.1631, 0.621], ["Si", 0.5018, 0.5009, 0.6237], ["Si", 0.6681, 0.8362, 0.6241], ["Si", 0.4956, 0.0062, 0.6228], ["Si", 0.66, 0.3359, 0.6239], ["Si", 0.8397, 0.6692, 0.6237], ["Si", 0.8279, 0.1737, 0.6239], ["C", 0.1709, 0.6693, 0.6091], ["C", 0.3313, 0.0012, 0.6071], ["C", 0.1602, 0.1663, 0.6076], ["C", 0.3353, 0.5, 0.6082], ["C", 0.5003, 0.8368, 0.6106], ["C", 0.4949, 0.3332, 0.609], ["C", 0.6695, 0.6689, 0.6098], ["C", 0.829, 0.0043, 0.6095], ["C", 0.6627, 0.1706, 0.6086], ["C", 0.8328, 0.4995, 0.61], ["C", 0.0012, 0.8378, 0.6091], ["C", 0.9997, 0.3377, 0.6104], ["Si", 0.1674, 0.6667, 0.5661], ["Si", 0.333, 0.9999, 0.565], ["Si", 0.1652, 0.1663, 0.5653], ["Si", 0.3338, 0.4999, 0.5656], ["Si", 0.4999, 0.8339, 0.5665], ["Si", 0.4993, 0.3336, 0.5659], ["Si", 0.6674, 0.667, 0.5664], ["Si", 0.8323, 0.0007, 0.5662], ["Si", 0.666, 0.1675, 0.5659], ["Si", 0.8333, 0.4995, 0.5665], ["Si", 0.0001, 0.8342, 0.566], ["Si", 0.9996, 0.3344, 0.5665], ["C", 0.1667, 0.5, 0.5516], ["C", 0.3333, 0.8333, 0.5516], ["C", 0.1667, 1.0, 0.5516], ["C", 0.3333, 0.3333, 0.5516], ["C", 0.5, 0.6667, 0.5516], ["C", 0.5, 0.1667, 0.5516], ["C", 0.6667, 0.5, 0.5516], ["C", 0.8333, 0.8333, 0.5516], ["C", 0.6667, 1.0, 0.5516], ["C", 0.8333, 0.3333, 0.5516], ["C", 0.0, 0.6667, 0.5516], ["C", 0.0, 0.1667, 0.5516], ["Si", 0.1667, 0.5, 0.5086], ["Si", 0.3333, 0.8333, 0.5086], ["Si", 0.1667, 1.0, 0.5086], ["Si", 0.3333, 0.3333, 0.5086], ["Si", 0.5, 0.6667, 0.5086], ["Si", 0.5, 0.1667, 0.5086], ["Si", 0.6667, 0.5, 0.5086], ["Si", 0.8333, 0.8333, 0.5086], ["Si", 0.6667, 1.0, 0.5086], ["Si", 0.8333, 0.3333, 0.5086], ["Si", 0.0, 0.6667, 0.5086], ["Si", 0.0, 0.1667, 0.5086], ["C", 0.1667, 0.6667, 0.4942], ["C", 0.3333, 0.0, 0.4942], ["C", 0.1667, 0.1667, 0.4942], ["C", 0.3333, 0.5, 0.4942], ["C", 0.5, 0.8333, 0.4942], ["C", 0.5, 0.3333, 0.4942], ["C", 0.6667, 0.6667, 0.4942], ["C", 0.8333, 0.0, 0.4942], ["C", 0.6667, 0.1667, 0.4942], ["C", 0.8333, 0.5, 0.4942], ["C", 0.0, 0.8333, 0.4942], ["C", 0.0, 0.3333, 0.4942], ["Si", 0.1667, 0.6667, 0.4513], ["Si", 0.3333, 0.0, 0.4513], ["Si", 0.1667, 0.1667, 0.4513], ["Si", 0.3333, 0.5, 0.4513], ["Si", 0.5, 0.8333, 0.4513], ["Si", 0.5, 0.3333, 0.4513], ["Si", 0.6667, 0.6667, 0.4513], ["Si", 0.8333, 0.0, 0.4513], ["Si", 0.6667, 0.1667, 0.4513], ["Si", 0.8333, 0.5, 0.4513], ["Si", 0.0, 0.8333, 0.4513], ["Si", 0.0, 0.3333, 0.4513], ["C", 1.0, 0.5, 0.4371], ["C", 0.1667, 0.8333, 0.4371], ["C", 0.0, 0.0, 0.4371], ["C", 0.1667, 0.3333, 0.4371], ["C", 0.3333, 0.6667, 0.4371], ["C", 0.3333, 0.1667, 0.4371], ["C", 0.5, 0.5, 0.4371], ["C", 0.6667, 0.8333, 0.4371], ["C", 0.5, 1.0, 0.4371], ["C", 0.6667, 0.3333, 0.4371], ["C", 0.8333, 0.6667, 0.4371], ["C", 0.8333, 0.1667, 0.4371], ["Si", 1.0, 0.5, 0.3941], ["Si", 0.1667, 0.8333, 0.3941], ["Si", 0.0, 0.0, 0.3941], ["Si", 0.1667, 0.3333, 0.3941], ["Si", 0.3333, 0.6667, 0.3941], ["Si", 0.3333, 0.1667, 0.3941], ["Si", 0.5, 0.5, 0.3941], ["Si", 0.6667, 0.8333, 0.3941], ["Si", 0.5, 1.0, 0.3941], ["Si", 0.6667, 0.3333, 0.3941], ["Si", 0.8333, 0.6667, 0.3941], ["Si", 0.8333, 0.1667, 0.3941], ["C", 0.1667, 0.6667, 0.3797], ["C", 0.3333, 0.0, 0.3797], ["C", 0.1667, 0.1667, 0.3797], ["C", 0.3333, 0.5, 0.3797], ["C", 0.5, 0.8333, 0.3797], ["C", 0.5, 0.3333, 0.3797], ["C", 0.6667, 0.6667, 0.3797], ["C", 0.8333, 0.0, 0.3797], ["C", 0.6667, 0.1667, 0.3797], ["C", 0.8333, 0.5, 0.3797], ["C", 0.0, 0.8333, 0.3797], ["C", 0.0, 0.3333, 0.3797], ["H", 0.1667, 0.6667, 0.3554], ["H", 0.3333, 0.0, 0.3554], ["H", 0.1667, 0.1667, 0.3554], ["H", 0.3333, 0.5, 0.3554], ["H", 0.5, 0.8333, 0.3554], ["H", 0.5, 0.3333, 0.3554], ["H", 0.6667, 0.6667, 0.3554], ["H", 0.8333, 0.0, 0.3554], ["H", 0.6667, 0.1667, 0.3554], ["H", 0.8333, 0.5, 0.3554], ["H", 0.0, 0.8333, 0.3554], ["H", 0.0, 0.3333, 0.3554], ["Si", 0.004, 0.5066, 0.0005], ["Si", 0.1754, 0.8345, 0.0001], ["Si", 0.0017, 0.0011, 0.9993], ["Si", 0.1651, 0.3335, 0.999], ["Si", 0.3304, 0.6649, 0.999], ["Si", 0.3352, 0.1631, 0.0005], ["Si", 0.4894, 0.488, 0.9988], ["Si", 0.6604, 0.83, 0.9999], ["Si", 0.4991, 0.0013, 0.9998], ["Si", 0.6667, 0.339, 0.0002], ["Si", 0.8337, 0.6689, 0.0002], ["Si", 0.8315, 0.1668, 0.9994], ["C", 0.1685, 0.6681, 0.0157], ["C", 0.334, 0.0002, 0.0158], ["C", 0.167, 0.1658, 0.0133], ["C", 0.332, 0.4991, 0.0141], ["C", 0.4986, 0.833, 0.0138], ["C", 0.4984, 0.331, 0.0152], ["C", 0.661, 0.6619, 0.0124], ["C", 0.8321, 0.9985, 0.0134], ["C", 0.6681, 0.1701, 0.0134], ["C", 0.8343, 0.503, 0.0142], ["C", 0.0033, 0.8349, 0.0129], ["C", 0.9977, 0.3333, 0.0132], ["Si", 0.1674, 0.6672, 0.0576], ["Si", 0.3334, 0.9999, 0.0577], ["Si", 0.1668, 0.1664, 0.0568], ["Si", 0.3333, 0.5, 0.0569], ["Si", 0.4994, 0.833, 0.0569], ["Si", 0.4994, 0.3329, 0.0576], ["Si", 0.6648, 0.6653, 0.0567], ["Si", 0.8331, 0.9999, 0.057], ["Si", 0.667, 0.1674, 0.0569], ["Si", 0.8335, 0.5006, 0.0573], ["Si", 0.001, 0.8338, 0.0568], ["Si", 0.9996, 0.3334, 0.0568], ["C", 0.1667, 0.5, 0.0714], ["C", 0.3333, 0.8333, 0.0714], ["C", 0.1667, 1.0, 0.0714], ["C", 0.3333, 0.3333, 0.0714], ["C", 0.5, 0.6667, 0.0714], ["C", 0.5, 0.1667, 0.0714], ["C", 0.6667, 0.5, 0.0714], ["C", 0.8333, 0.8333, 0.0714], ["C", 0.6667, 1.0, 0.0714], ["C", 0.8333, 0.3333, 0.0714], ["C", 0.0, 0.6667, 0.0714], ["C", 0.0, 0.1667, 0.0714], ["Si", 0.1667, 0.5, 0.1145], ["Si", 0.3333, 0.8333, 0.1145], ["Si", 0.1667, 1.0, 0.1145], ["Si", 0.3333, 0.3333, 0.1145], ["Si", 0.5, 0.6667, 0.1145], ["Si", 0.5, 0.1667, 0.1145], ["Si", 0.6667, 0.5, 0.1145], ["Si", 0.8333, 0.8333, 0.1145], ["Si", 0.6667, 1.0, 0.1145], ["Si", 0.8333, 0.3333, 0.1145], ["Si", 0.0, 0.6667, 0.1145], ["Si", 0.0, 0.1667, 0.1145], ["C", 0.1667, 0.6667, 0.1288], ["C", 0.3333, 0.0, 0.1288], ["C", 0.1667, 0.1667, 0.1288], ["C", 0.3333, 0.5, 0.1288], ["C", 0.5, 0.8333, 0.1288], ["C", 0.5, 0.3333, 0.1288], ["C", 0.6667, 0.6667, 0.1288], ["C", 0.8333, 0.0, 0.1288], ["C", 0.6667, 0.1667, 0.1288], ["C", 0.8333, 0.5, 0.1288], ["C", 0.0, 0.8333, 0.1288], ["C", 0.0, 0.3333, 0.1288], ["Si", 0.1667, 0.6667, 0.1718], ["Si", 0.3333, 0.0, 0.1718], ["Si", 0.1667, 0.1667, 0.1718], ["Si", 0.3333, 0.5, 0.1718], ["Si", 0.5, 0.8333, 0.1718], ["Si", 0.5, 0.3333, 0.1718], ["Si", 0.6667, 0.6667, 0.1718], ["Si", 0.8333, 0.0, 0.1718], ["Si", 0.6667, 0.1667, 0.1718], ["Si", 0.8333, 0.5, 0.1718], ["Si", 0.0, 0.8333, 0.1718], ["Si", 0.0, 0.3333, 0.1718], ["C", 1.0, 0.5, 0.1859], ["C", 0.1667, 0.8333, 0.1859], ["C", 0.0, 0.0, 0.1859], ["C", 0.1667, 0.3333, 0.1859], ["C", 0.3333, 0.6667, 0.1859], ["C", 0.3333, 0.1667, 0.1859], ["C", 0.5, 0.5, 0.1859], ["C", 0.6667, 0.8333, 0.1859], ["C", 0.5, 1.0, 0.1859], ["C", 0.6667, 0.3333, 0.1859], ["C", 0.8333, 0.6667, 0.1859], ["C", 0.8333, 0.1667, 0.1859], ["Si", 1.0, 0.5, 0.229], ["Si", 0.1667, 0.8333, 0.229], ["Si", 0.0, 0.0, 0.229], ["Si", 0.1667, 0.3333, 0.229], ["Si", 0.3333, 0.6667, 0.229], ["Si", 0.3333, 0.1667, 0.229], ["Si", 0.5, 0.5, 0.229], ["Si", 0.6667, 0.8333, 0.229], ["Si", 0.5, 1.0, 0.229], ["Si", 0.6667, 0.3333, 0.229], ["Si", 0.8333, 0.6667, 0.229], ["Si", 0.8333, 0.1667, 0.229], ["C", 0.1667, 0.6667, 0.2433], ["C", 0.3333, 0.0, 0.2433], ["C", 0.1667, 0.1667, 0.2433], ["C", 0.3333, 0.5, 0.2433], ["C", 0.5, 0.8333, 0.2433], ["C", 0.5, 0.3333, 0.2433], ["C", 0.6667, 0.6667, 0.2433], ["C", 0.8333, 0.0, 0.2433], ["C", 0.6667, 0.1667, 0.2433], ["C", 0.8333, 0.5, 0.2433], ["C", 0.0, 0.8333, 0.2433], ["C", 0.0, 0.3333, 0.2433], ["H", 0.1667, 0.6667, 0.2677], ["H", 0.3333, 0.0, 0.2677], ["H", 0.1667, 0.1667, 0.2677], ["H", 0.3333, 0.5, 0.2677], ["H", 0.5, 0.8333, 0.2677], ["H", 0.5, 0.3333, 0.2677], ["H", 0.6667, 0.6667, 0.2677], ["H", 0.8333, 0.0, 0.2677], ["H", 0.6667, 0.1667, 0.2677], ["H", 0.8333, 0.5, 0.2677], ["H", 0.0, 0.8333, 0.2677], ["H", 0.0, 0.3333, 0.2677], ["O", 0.346, 0.6622, 0.8869], ["O", 0.9754, 0.1123, 0.7612], ["Be", 0.6368, 0.1363, 0.8424], ["O", 0.2026, 0.6578, 0.7979], ["O", 0.2857, 0.9445, 0.8076], ["O", 0.8006, 0.1878, 0.6603], ["Be", 0.5559, 0.3249, 0.8247], ["Be", 0.1932, 0.7973, 0.784], ["Be", 0.0888, 0.7011, 0.7401], ["O", 0.6752, 0.8481, 0.9617], ["O", 0.1658, 0.2637, 0.8546], ["O", 0.0181, 0.6948, 0.775], ["O", 0.1807, 0.8421, 0.6598], ["Be", 0.7652, 0.298, 0.78], ["Be", 0.3194, 0.4959, 0.7777], ["O", 0.5533, 0.2881, 0.9147], ["Be", 0.8153, 0.9186, 0.6853], ["Be", 0.9899, 0.4916, 0.9304], ["O", 0.0235, 0.5407, 0.9645], ["Be", 0.8313, 0.0646, 0.8531], ["O", 0.7995, 0.811, 0.9188], ["O", 0.6932, 0.4862, 0.8274], ["Be", 0.2057, 0.6712, 0.8866], ["O", 0.9621, 0.2896, 0.7201], ["O", 0.2089, 0.8428, 0.9632], ["Be", 0.3125, 0.0025, 0.6725], ["O", 0.4108, 0.7173, 0.8288], ["O", 0.1195, 0.6206, 0.9157], ["Be", 0.5209, 0.6646, 0.6757], ["O", 0.2622, 0.1435, 0.7542], ["Be", 0.6634, 0.6576, 0.7225], ["O", 0.392, 0.2524, 0.8267], ["O", 0.4317, 0.5071, 0.8609], ["P", 0.4017, 0.5588, 0.8923], ["Be", 0.96, 0.8276, 0.7236], ["O", 0.536, 0.1446, 0.8672], ["Be", 0.0418, 0.692, 0.6743], ["O", 0.8861, 0.7819, 0.814], ["Be", 0.8242, 0.1883, 0.6949], ["O", 0.8223, 0.1382, 0.961], ["Be", 0.8275, 0.993, 0.9572], ["O", 0.3557, 0.6373, 0.6605], ["Be", 0.6215, 0.1945, 0.7422], ["O", 0.0184, 0.2687, 0.8114], ["Be", 0.306, 0.4167, 0.9452], ["O", 0.2145, 0.4983, 0.7086], ["Be", 0.0626, 0.2463, 0.7814], ["O", 0.1672, 0.3346, 0.9627], ["O", 0.6935, 0.3525, 0.7553], ["Be", 0.5465, 0.8725, 0.8268], ["Be", 0.6183, 0.7026, 0.778], ["O", 0.9763, 0.8895, 0.7564], ["O", 0.4811, 0.0331, 0.6598], ["O", 0.6604, 0.1623, 0.7073], ["O", 0.748, 0.1467, 0.7629], ["O", 0.3365, 0.454, 0.8088], ["Be", 0.8692, 0.1417, 0.741], ["O", 0.1285, 0.0778, 0.9035], ["Be", 0.3804, 0.9454, 0.7346], ["Be", 0.6525, 0.9836, 0.7743], ["Be", 0.0332, 0.5591, 0.7845], ["O", 0.6898, 0.5248, 0.7076], ["Be", 0.4296, 0.0066, 0.7873], ["O", 0.1774, 0.3298, 0.6595], ["O", 0.163, 0.1484, 0.7058], ["O", 0.2071, 0.0094, 0.8563], ["Be", 0.1095, 0.0522, 0.7693], ["O", 0.5312, 0.6662, 0.7106], ["Be", 0.2304, 0.646, 0.8344], ["Be", 0.3293, 0.355, 0.8367], ["Be", 0.7312, 0.646, 0.8215], ["O", 0.0242, 0.8196, 0.9237], ["Be", 0.8682, 0.9467, 0.7624], ["Be", 0.7276, 0.4069, 0.928], ["Be", 0.6812, 0.4809, 0.744], ["P", 0.0582, 0.3184, 0.8444], ["O", 0.6318, 0.325, 0.6615], ["O", 0.6713, 0.0086, 0.8426], ["Be", 0.2365, 0.4855, 0.6748], ["O", 0.0547, 0.5306, 0.7454], ["O", 0.4577, 0.4432, 0.9617], ["Be", 0.0854, 0.0967, 0.87], ["P", 0.3, 0.1608, 0.7203], ["Be", 0.7698, 0.2006, 0.9339], ["Be", 0.9744, 0.9417, 0.8253], ["Be", 0.7826, 0.4161, 0.8193], ["Be", 0.8297, 0.6556, 0.6934], ["O", 0.6543, 0.2453, 0.8164], ["Be", 0.38, 0.7328, 0.7928], ["O", 0.4892, 0.0081, 0.9637], ["O", 0.4873, 0.8815, 0.7238], ["O", 0.9849, 0.0208, 0.6609], ["O", 0.1091, 0.0509, 0.8047], ["O", 0.6104, 0.6763, 0.8133], ["Be", 0.9363, 0.7696, 0.7825], ["O", 0.9799, 0.0014, 0.961], ["Be", 0.3492, 0.9971, 0.951], ["O", 0.1276, 0.4804, 0.8481], ["O", 0.2004, 0.7479, 0.8563], ["O", 0.2856, 0.132, 0.6574], ["O", 0.3638, 0.0281, 0.9109], ["Be", 0.2591, 0.0907, 0.8219], ["O", 0.517, 0.5104, 0.6614], ["O", 0.7925, 0.0316, 0.7088], ["Be", 0.043, 0.9755, 0.9293], ["O", 0.6785, 0.619, 0.7572], ["P", 0.5271, 0.1398, 0.9017], ["Be", 0.5621, 0.4096, 0.6855], ["O", 0.0315, 0.5428, 0.6619], ["O", 0.3161, 0.0269, 0.7085], ["O", 0.1663, 0.384, 0.7596], ["O", 0.2446, 0.8208, 0.7499], ["P", 0.099, 0.4267, 0.7321], ["O", 0.7961, 0.5673, 0.9138], ["O", 0.5423, 0.644, 0.9101], ["O", 0.315, 0.6583, 0.9625], ["O", 0.4382, 0.2989, 0.7109], ["Be", 0.1485, 0.1574, 0.6715], ["O", 0.9153, 0.2326, 0.8622], ["Be", 0.1863, 0.6773, 0.9489], ["Be", 0.6206, 0.1789, 0.6738], ["O", 0.3015, 0.4239, 0.9106], ["O", 0.6537, 0.3589, 0.9635], ["Be", 0.4679, 0.7311, 0.7326], ["O", 0.3538, 0.1562, 0.9629], ["O", 0.8226, 0.7983, 0.7062], ["O", 0.5098, 0.9168, 0.7939], ["O", 0.4272, 0.6564, 0.7663], ["O", 0.0045, 0.7177, 0.7105], ["P", 0.8639, 0.7149, 0.9284], ["Be", 0.6441, 0.7592, 0.9307], ["Be", 0.4566, 0.5945, 0.8283], ["O", 0.8771, 0.6736, 0.6599], ["O", 0.7097, 0.8775, 0.7688], ["O", 0.9336, 0.0017, 0.8533], ["O", 0.8424, 0.3569, 0.9244], ["Be", 0.2337, 0.0306, 0.8911], ["O", 0.8972, 0.4289, 0.7976], ["O", 0.4745, 0.0801, 0.7565], ["Be", 0.2289, 0.8867, 0.8423], ["Be", 0.6288, 0.9989, 0.7119], ["Be", 0.4914, 0.3086, 0.9503], ["O", 0.8293, 0.6793, 0.9631], ["O", 0.6688, 0.8254, 0.6618], ["O", 0.6345, 0.0989, 0.9142]]}, "structure_after_r2scan": {"lattice_angstrom": [[9.228, 5.328, 0.0], [-9.228, 5.328, 0.0], [0.0, 0.0, 43.983]], "sites_fractional": [["Si", 0.0047, 0.506, 0.6254], ["Si", 0.1697, 0.835, 0.6221], ["Si", 0.9938, 0.0011, 0.6235], ["Si", 0.1672, 0.3323, 0.6218], ["Si", 0.3372, 0.6633, 0.6236], ["Si", 0.3246, 0.1617, 0.6211], ["Si", 0.5021, 0.4992, 0.6237], ["Si", 0.6683, 0.8342, 0.6241], ["Si", 0.4961, 0.0039, 0.6227], ["Si", 0.6605, 0.3342, 0.6238], ["Si", 0.8399, 0.6677, 0.6235], ["Si", 0.8281, 0.1717, 0.6238], ["C", 0.1709, 0.6679, 0.6091], ["C", 0.3317, 0.9998, 0.6072], ["C", 0.1608, 0.1649, 0.6077], ["C", 0.3352, 0.4987, 0.6083], ["C", 0.5006, 0.8352, 0.6107], ["C", 0.495, 0.3315, 0.609], ["C", 0.6698, 0.6676, 0.6098], ["C", 0.8293, 0.0029, 0.6096], ["C", 0.6632, 0.1692, 0.6086], ["C", 0.8328, 0.4983, 0.6099], ["C", 0.0014, 0.8366, 0.6091], ["C", 0.9998, 0.3359, 0.6104], ["Si", 0.1676, 0.6665, 0.5661], ["Si", 0.333, 0.9996, 0.5651], ["Si", 0.1652, 0.1661, 0.5653], ["Si", 0.3337, 0.4995, 0.5657], ["Si", 0.4999, 0.8336, 0.5665], ["Si", 0.4991, 0.3331, 0.5659], ["Si", 0.6675, 0.6667, 0.5664], ["Si", 0.8324, 0.0004, 0.5662], ["Si", 0.666, 0.1672, 0.5659], ["Si", 0.8332, 0.4991, 0.5665], ["Si", 0.0002, 0.8342, 0.566], ["Si", 0.9997, 0.334, 0.5665], ["C", 0.1667, 0.5, 0.5516], ["C", 0.3333, 0.8333, 0.5516], ["C", 0.1667, 1.0, 0.5516], ["C", 0.3333, 0.3333, 0.5516], ["C", 0.5, 0.6667, 0.5516], ["C", 0.5, 0.1667, 0.5516], ["C", 0.6667, 0.5, 0.5516], ["C", 0.8333, 0.8333, 0.5516], ["C", 0.6667, 1.0, 0.5516], ["C", 0.8333, 0.3333, 0.5516], ["C", 0.0, 0.6667, 0.5516], ["C", 0.0, 0.1667, 0.5516], ["Si", 0.1667, 0.5, 0.5086], ["Si", 0.3333, 0.8333, 0.5086], ["Si", 0.1667, 1.0, 0.5086], ["Si", 0.3333, 0.3333, 0.5086], ["Si", 0.5, 0.6667, 0.5086], ["Si", 0.5, 0.1667, 0.5086], ["Si", 0.6667, 0.5, 0.5086], ["Si", 0.8333, 0.8333, 0.5086], ["Si", 0.6667, 1.0, 0.5086], ["Si", 0.8333, 0.3333, 0.5086], ["Si", 0.0, 0.6667, 0.5086], ["Si", 0.0, 0.1667, 0.5086], ["C", 0.1667, 0.6667, 0.4942], ["C", 0.3333, 0.0, 0.4942], ["C", 0.1667, 0.1667, 0.4942], ["C", 0.3333, 0.5, 0.4942], ["C", 0.5, 0.8333, 0.4942], ["C", 0.5, 0.3333, 0.4942], ["C", 0.6667, 0.6667, 0.4942], ["C", 0.8333, 0.0, 0.4942], ["C", 0.6667, 0.1667, 0.4942], ["C", 0.8333, 0.5, 0.4942], ["C", 0.0, 0.8333, 0.4942], ["C", 0.0, 0.3333, 0.4942], ["Si", 0.1667, 0.6667, 0.4513], ["Si", 0.3333, 0.0, 0.4513], ["Si", 0.1667, 0.1667, 0.4513], ["Si", 0.3333, 0.5, 0.4513], ["Si", 0.5, 0.8333, 0.4513], ["Si", 0.5, 0.3333, 0.4513], ["Si", 0.6667, 0.6667, 0.4513], ["Si", 0.8333, 0.0, 0.4513], ["Si", 0.6667, 0.1667, 0.4513], ["Si", 0.8333, 0.5, 0.4513], ["Si", 0.0, 0.8333, 0.4513], ["Si", 0.0, 0.3333, 0.4513], ["C", 1.0, 0.5, 0.4371], ["C", 0.1667, 0.8333, 0.4371], ["C", 0.0, 0.0, 0.4371], ["C", 0.1667, 0.3333, 0.4371], ["C", 0.3333, 0.6667, 0.4371], ["C", 0.3333, 0.1667, 0.4371], ["C", 0.5, 0.5, 0.4371], ["C", 0.6667, 0.8333, 0.4371], ["C", 0.5, 1.0, 0.4371], ["C", 0.6667, 0.3333, 0.4371], ["C", 0.8333, 0.6667, 0.4371], ["C", 0.8333, 0.1667, 0.4371], ["Si", 1.0, 0.5, 0.3941], ["Si", 0.1667, 0.8333, 0.3941], ["Si", 0.0, 0.0, 0.3941], ["Si", 0.1667, 0.3333, 0.3941], ["Si", 0.3333, 0.6667, 0.3941], ["Si", 0.3333, 0.1667, 0.3941], ["Si", 0.5, 0.5, 0.3941], ["Si", 0.6667, 0.8333, 0.3941], ["Si", 0.5, 1.0, 0.3941], ["Si", 0.6667, 0.3333, 0.3941], ["Si", 0.8333, 0.6667, 0.3941], ["Si", 0.8333, 0.1667, 0.3941], ["C", 0.1667, 0.6667, 0.3797], ["C", 0.3333, 0.0, 0.3797], ["C", 0.1667, 0.1667, 0.3797], ["C", 0.3333, 0.5, 0.3797], ["C", 0.5, 0.8333, 0.3797], ["C", 0.5, 0.3333, 0.3797], ["C", 0.6667, 0.6667, 0.3797], ["C", 0.8333, 0.0, 0.3797], ["C", 0.6667, 0.1667, 0.3797], ["C", 0.8333, 0.5, 0.3797], ["C", 0.0, 0.8333, 0.3797], ["C", 0.0, 0.3333, 0.3797], ["H", 0.1667, 0.6667, 0.3554], ["H", 0.3333, 0.0, 0.3554], ["H", 0.1667, 0.1667, 0.3554], ["H", 0.3333, 0.5, 0.3554], ["H", 0.5, 0.8333, 0.3554], ["H", 0.5, 0.3333, 0.3554], ["H", 0.6667, 0.6667, 0.3554], ["H", 0.8333, 0.0, 0.3554], ["H", 0.6667, 0.1667, 0.3554], ["H", 0.8333, 0.5, 0.3554], ["H", 0.0, 0.8333, 0.3554], ["H", 0.0, 0.3333, 0.3554], ["Si", 0.0043, 0.5061, 0.0006], ["Si", 0.1754, 0.8336, 0.0003], ["Si", 0.003, 0.0004, 0.9995], ["Si", 0.166, 0.3332, 0.999], ["Si", 0.3313, 0.6644, 0.9992], ["Si", 0.3357, 0.1627, 0.0006], ["Si", 0.4905, 0.4877, 0.9991], ["Si", 0.6607, 0.8289, 0.9999], ["Si", 0.5, 0.0006, 0.9998], ["Si", 0.6675, 0.3381, 0.0003], ["Si", 0.8339, 0.6681, 0.0002], ["Si", 0.8323, 0.1665, 0.9996], ["C", 0.1689, 0.6674, 0.0157], ["C", 0.3346, 0.9997, 0.0158], ["C", 0.1677, 0.1656, 0.0133], ["C", 0.3326, 0.4987, 0.0141], ["C", 0.4994, 0.8325, 0.0138], ["C", 0.4993, 0.3305, 0.0152], ["C", 0.6619, 0.6615, 0.0125], ["C", 0.8328, 0.9979, 0.0133], ["C", 0.6687, 0.1695, 0.0134], ["C", 0.8348, 0.5026, 0.0141], ["C", 0.0034, 0.8341, 0.0129], ["C", 0.9985, 0.3331, 0.0131], ["Si", 0.1675, 0.6671, 0.0576], ["Si", 0.3334, 0.9997, 0.0577], ["Si", 0.167, 0.1663, 0.0568], ["Si", 0.3334, 0.4999, 0.0568], ["Si", 0.4994, 0.8328, 0.0569], ["Si", 0.4995, 0.3326, 0.0575], ["Si", 0.6647, 0.665, 0.0566], ["Si", 0.8332, 0.9997, 0.0569], ["Si", 0.6671, 0.1674, 0.0568], ["Si", 0.8336, 0.5005, 0.0572], ["Si", 0.0012, 0.8336, 0.0568], ["Si", 0.9996, 0.3333, 0.0567], ["C", 0.1667, 0.5, 0.0714], ["C", 0.3333, 0.8333, 0.0714], ["C", 0.1667, 1.0, 0.0714], ["C", 0.3333, 0.3333, 0.0714], ["C", 0.5, 0.6667, 0.0714], ["C", 0.5, 0.1667, 0.0714], ["C", 0.6667, 0.5, 0.0714], ["C", 0.8333, 0.8333, 0.0714], ["C", 0.6667, 1.0, 0.0714], ["C", 0.8333, 0.3333, 0.0714], ["C", 0.0, 0.6667, 0.0714], ["C", 0.0, 0.1667, 0.0714], ["Si", 0.1667, 0.5, 0.1145], ["Si", 0.3333, 0.8333, 0.1145], ["Si", 0.1667, 1.0, 0.1145], ["Si", 0.3333, 0.3333, 0.1145], ["Si", 0.5, 0.6667, 0.1145], ["Si", 0.5, 0.1667, 0.1145], ["Si", 0.6667, 0.5, 0.1145], ["Si", 0.8333, 0.8333, 0.1145], ["Si", 0.6667, 1.0, 0.1145], ["Si", 0.8333, 0.3333, 0.1145], ["Si", 0.0, 0.6667, 0.1145], ["Si", 0.0, 0.1667, 0.1145], ["C", 0.1667, 0.6667, 0.1288], ["C", 0.3333, 0.0, 0.1288], ["C", 0.1667, 0.1667, 0.1288], ["C", 0.3333, 0.5, 0.1288], ["C", 0.5, 0.8333, 0.1288], ["C", 0.5, 0.3333, 0.1288], ["C", 0.6667, 0.6667, 0.1288], ["C", 0.8333, 0.0, 0.1288], ["C", 0.6667, 0.1667, 0.1288], ["C", 0.8333, 0.5, 0.1288], ["C", 0.0, 0.8333, 0.1288], ["C", 0.0, 0.3333, 0.1288], ["Si", 0.1667, 0.6667, 0.1718], ["Si", 0.3333, 0.0, 0.1718], ["Si", 0.1667, 0.1667, 0.1718], ["Si", 0.3333, 0.5, 0.1718], ["Si", 0.5, 0.8333, 0.1718], ["Si", 0.5, 0.3333, 0.1718], ["Si", 0.6667, 0.6667, 0.1718], ["Si", 0.8333, 0.0, 0.1718], ["Si", 0.6667, 0.1667, 0.1718], ["Si", 0.8333, 0.5, 0.1718], ["Si", 0.0, 0.8333, 0.1718], ["Si", 0.0, 0.3333, 0.1718], ["C", 1.0, 0.5, 0.1859], ["C", 0.1667, 0.8333, 0.1859], ["C", 0.0, 0.0, 0.1859], ["C", 0.1667, 0.3333, 0.1859], ["C", 0.3333, 0.6667, 0.1859], ["C", 0.3333, 0.1667, 0.1859], ["C", 0.5, 0.5, 0.1859], ["C", 0.6667, 0.8333, 0.1859], ["C", 0.5, 1.0, 0.1859], ["C", 0.6667, 0.3333, 0.1859], ["C", 0.8333, 0.6667, 0.1859], ["C", 0.8333, 0.1667, 0.1859], ["Si", 1.0, 0.5, 0.229], ["Si", 0.1667, 0.8333, 0.229], ["Si", 0.0, 0.0, 0.229], ["Si", 0.1667, 0.3333, 0.229], ["Si", 0.3333, 0.6667, 0.229], ["Si", 0.3333, 0.1667, 0.229], ["Si", 0.5, 0.5, 0.229], ["Si", 0.6667, 0.8333, 0.229], ["Si", 0.5, 1.0, 0.229], ["Si", 0.6667, 0.3333, 0.229], ["Si", 0.8333, 0.6667, 0.229], ["Si", 0.8333, 0.1667, 0.229], ["C", 0.1667, 0.6667, 0.2433], ["C", 0.3333, 0.0, 0.2433], ["C", 0.1667, 0.1667, 0.2433], ["C", 0.3333, 0.5, 0.2433], ["C", 0.5, 0.8333, 0.2433], ["C", 0.5, 0.3333, 0.2433], ["C", 0.6667, 0.6667, 0.2433], ["C", 0.8333, 0.0, 0.2433], ["C", 0.6667, 0.1667, 0.2433], ["C", 0.8333, 0.5, 0.2433], ["C", 0.0, 0.8333, 0.2433], ["C", 0.0, 0.3333, 0.2433], ["H", 0.1667, 0.6667, 0.2677], ["H", 0.3333, 0.0, 0.2677], ["H", 0.1667, 0.1667, 0.2677], ["H", 0.3333, 0.5, 0.2677], ["H", 0.5, 0.8333, 0.2677], ["H", 0.5, 0.3333, 0.2677], ["H", 0.6667, 0.6667, 0.2677], ["H", 0.8333, 0.0, 0.2677], ["H", 0.6667, 0.1667, 0.2677], ["H", 0.8333, 0.5, 0.2677], ["H", 0.0, 0.8333, 0.2677], ["H", 0.0, 0.3333, 0.2677], ["O", 0.3504, 0.656, 0.8869], ["O", 0.976, 0.1066, 0.7609], ["Be", 0.6392, 0.1295, 0.8423], ["O", 0.2057, 0.6514, 0.7977], ["O", 0.2885, 0.936, 0.8073], ["O", 0.7998, 0.1846, 0.6603], ["Be", 0.559, 0.3176, 0.8248], ["Be", 0.196, 0.7904, 0.7838], ["Be", 0.0902, 0.6955, 0.7399], ["O", 0.6773, 0.8462, 0.9617], ["O", 0.1694, 0.2591, 0.8546], ["O", 0.0201, 0.6881, 0.7751], ["O", 0.1823, 0.8394, 0.6599], ["Be", 0.7675, 0.2925, 0.7796], ["Be", 0.323, 0.4898, 0.7775], ["O", 0.5562, 0.2847, 0.9143], ["Be", 0.8172, 0.9151, 0.685], ["Be", 0.9927, 0.4896, 0.9306], ["O", 0.024, 0.5406, 0.9645], ["Be", 0.8342, 0.0586, 0.8531], ["O", 0.8025, 0.8093, 0.9183], ["O", 0.6958, 0.479, 0.8276], ["Be", 0.2106, 0.6658, 0.8867], ["O", 0.9645, 0.2857, 0.7202], ["O", 0.2105, 0.842, 0.9634], ["Be", 0.3147, 0.0002, 0.6722], ["O", 0.414, 0.7104, 0.8287], ["O", 0.1237, 0.617, 0.9157], ["Be", 0.5237, 0.6622, 0.6756], ["O", 0.2663, 0.139, 0.7541], ["Be", 0.6664, 0.6533, 0.7224], ["O", 0.3951, 0.2453, 0.8269], ["O", 0.437, 0.5022, 0.8611], ["P", 0.4066, 0.5533, 0.8924], ["Be", 0.9635, 0.8236, 0.7235], ["O", 0.5395, 0.1398, 0.8671], ["Be", 0.044, 0.6889, 0.674], ["O", 0.889, 0.7754, 0.8142], ["Be", 0.8261, 0.1843, 0.6946], ["O", 0.8236, 0.1371, 0.9612], ["Be", 0.8293, 0.9923, 0.9581], ["O", 0.357, 0.6355, 0.6606], ["Be", 0.6213, 0.1895, 0.7418], ["O", 0.0207, 0.2604, 0.8113], ["Be", 0.3077, 0.4121, 0.9453], ["O", 0.2181, 0.4944, 0.7086], ["Be", 0.0642, 0.2395, 0.7809], ["O", 0.1685, 0.3342, 0.9627], ["O", 0.6953, 0.3472, 0.755], ["Be", 0.55, 0.8659, 0.8267], ["Be", 0.624, 0.6979, 0.778], ["O", 0.9805, 0.8839, 0.7565], ["O", 0.4827, 0.0302, 0.6598], ["O", 0.6613, 0.1577, 0.7072], ["O", 0.7504, 0.1413, 0.763], ["O", 0.3413, 0.4477, 0.8086], ["Be", 0.8708, 0.137, 0.7409], ["O", 0.1309, 0.073, 0.9034], ["Be", 0.3816, 0.9405, 0.7342], ["Be", 0.6563, 0.9785, 0.7743], ["Be", 0.0351, 0.5523, 0.7844], ["O", 0.6929, 0.5211, 0.7073], ["Be", 0.432, 0.9988, 0.7869], ["O", 0.1788, 0.3276, 0.6596], ["O", 0.1669, 0.1473, 0.7058], ["O", 0.2136, 0.0016, 0.8562], ["Be", 0.1174, 0.0419, 0.7699], ["O", 0.5343, 0.662, 0.7107], ["Be", 0.2337, 0.6388, 0.8342], ["Be", 0.333, 0.3484, 0.8363], ["Be", 0.7341, 0.6391, 0.8218], ["O", 0.0257, 0.8161, 0.9238], ["Be", 0.8722, 0.9418, 0.762], ["Be", 0.7302, 0.4039, 0.9283], ["Be", 0.6835, 0.4756, 0.7436], ["P", 0.061, 0.3121, 0.844], ["O", 0.633, 0.3217, 0.6615], ["O", 0.6745, 0.0022, 0.8424], ["Be", 0.24, 0.4832, 0.6747], ["O", 0.0577, 0.5259, 0.7452], ["O", 0.4585, 0.4412, 0.9618], ["Be", 0.0851, 0.0952, 0.8708], ["P", 0.3031, 0.1579, 0.7202], ["Be", 0.7727, 0.1982, 0.9338], ["Be", 0.9778, 0.9348, 0.8257], ["Be", 0.785, 0.4089, 0.8193], ["Be", 0.8315, 0.6525, 0.693], ["O", 0.6568, 0.238, 0.8164], ["Be", 0.3831, 0.726, 0.7927], ["O", 0.4906, 0.0072, 0.9638], ["O", 0.489, 0.8762, 0.7236], ["O", 0.9863, 0.019, 0.661], ["O", 0.1126, 0.0433, 0.805], ["O", 0.6147, 0.6712, 0.8132], ["Be", 0.9395, 0.7637, 0.7827], ["O", 0.9816, 0.9998, 0.9611], ["Be", 0.3508, 0.9958, 0.9513], ["O", 0.1301, 0.4737, 0.8476], ["O", 0.2044, 0.7404, 0.8562], ["O", 0.2863, 0.129, 0.6575], ["O", 0.3664, 0.0252, 0.9108], ["Be", 0.2618, 0.0842, 0.8226], ["O", 0.5179, 0.5073, 0.6615], ["O", 0.7938, 0.0278, 0.7087], ["Be", 0.045, 0.9726, 0.9296], ["O", 0.6814, 0.6131, 0.757], ["P", 0.5296, 0.1363, 0.9016], ["Be", 0.5643, 0.4064, 0.6851], ["O", 0.0315, 0.5392, 0.6619], ["O", 0.3187, 0.0243, 0.7084], ["O", 0.1681, 0.379, 0.7596], ["O", 0.2455, 0.8165, 0.7496], ["P", 0.102, 0.4222, 0.732], ["O", 0.7979, 0.5646, 0.9141], ["O", 0.5463, 0.6392, 0.9104], ["O", 0.3164, 0.658, 0.9627], ["O", 0.442, 0.296, 0.7113], ["Be", 0.15, 0.154, 0.6715], ["O", 0.9193, 0.2265, 0.8622], ["Be", 0.1878, 0.676, 0.9491], ["Be", 0.6241, 0.1757, 0.6733], ["O", 0.3056, 0.4183, 0.9105], ["O", 0.655, 0.3572, 0.9634], ["Be", 0.4689, 0.7254, 0.7324], ["O", 0.3552, 0.155, 0.9629], ["O", 0.8255, 0.7952, 0.7064], ["O", 0.5131, 0.9103, 0.7938], ["O", 0.4291, 0.6504, 0.7661], ["O", 0.0064, 0.7128, 0.7105], ["P", 0.8654, 0.7127, 0.9284], ["Be", 0.6477, 0.7574, 0.9308], ["Be", 0.4608, 0.5885, 0.8282], ["O", 0.8793, 0.6724, 0.6598], ["O", 0.7137, 0.8722, 0.7688], ["O", 0.9369, 0.9959, 0.8536], ["O", 0.8457, 0.3546, 0.9244], ["Be", 0.235, 0.0241, 0.8909], ["O", 0.8996, 0.4218, 0.7975], ["O", 0.4768, 0.0735, 0.7565], ["Be", 0.2344, 0.8796, 0.8421], ["Be", 0.6294, 0.994, 0.7113], ["Be", 0.4929, 0.3068, 0.9506], ["O", 0.8289, 0.6792, 0.963], ["O", 0.6701, 0.8228, 0.6619], ["O", 0.637, 0.0959, 0.9143]]}, "definitions": "The barrier for holes is the channel's valence edge less the insulator's, and that for electrons is the insulator's conduction edge less the channel's. By our own rule, the glass's valence edge passes over one filled level for every 20 anions, which in oxides usually puts it 0.2 to 0.7 eV under the highest, and with nitrogen can put it further. Its conduction edge passes over up to as many empty levels that are spread over fewer than ten atoms.", "run_times": ["r²SCAN and HSE06 on the channel's crystal (8 atoms): 8 s on 16 vCPUs (Intel Xeon).", "melt, quench and vibrations of the glass with PET-MAD, 6 runs (139 atoms): 3,218 to 3,987 s each on 4 vCPUs (AMD EPYC).", "r²SCAN relaxation of the glass in the DFT code, 6 runs (139 atoms): 128 to 317 s each on 16 vCPUs (Intel Xeon).", "levels of the glass in the DFT code, once with HSE06 and twice with dielectric-dependent PBE0, 6 runs (139 atoms): 158 to 400 s each on 16 vCPUs (AMD EPYC, Intel Xeon).", "melt and quench of the insulator on the channel with PET-MAD, 10 runs (313 atoms): 1,181 to 5,265 s each on 16 vCPUs (AMD EPYC, Intel Xeon).", "r²SCAN relaxation of the stack in the DFT code, 10 runs (409 atoms): 209 to 501 s each on 16 vCPUs (Intel Xeon)."]}